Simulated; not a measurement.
{"subject": "Diffusion of Mo in place of Al, with one Al vacancy, along the Σ3 (112)[1-10] symmetric tilt boundary of RhAl (CsCl type)", "series": ["Vacancies, alone or with a guest, diffusing along the Σ3 (112)[1-10] symmetric tilt boundary of RhAl (CsCl type), in which the moving element changes", "Diffusion of Mo in place of Al, with one Al vacancy, along grain boundaries of RhAl (CsCl type), in which the boundary changes"], "method": "Plane-wave PAW r²SCAN, at a cutoff of 450 eV, with no spin–orbit coupling, zero-point energy, tunnelling or entropy. The periodic cell has 192 sites and one defect, 9.9 Å from its images. Its size is fixed, as are the atoms at its second boundary, 14.8 Å away. The perfect crystal's cell has 128 sites, and meshes that are about as dense. A learned potential proposed the defect's forms and the hops between them, some of several atoms at once, within about 4.5 Å of the boundary. An optimiser of ours then relaxed on r²SCAN's forces the forms that might be lowest, and the forms and saddles of the lowest routes, aiming at 0.03 eV/Å, on 4 k-points and with a Gaussian smearing of 0.25 eV. Those runs had no spin. It passed by those of the host's hops that the potential, corrected by the case's DFT results, put about 0.3 eV or more under their route's top. Hops in which atoms pass from site to site in a ring round the cell, or that take an antisite about half its width from the rest of the defect, were left out. Each relaxed hop was traced from end to end, in steps that move no atom by more than about 1 Å, so a short one may have no points but its ends and its top. No frequencies were calculated. Each energy is a single point on 22 k-points, with a search for lower electronic states, extrapolated from a smearing of 0.15 eV. There the program solves a few k-points and interpolates to the rest, and the search's trials take a coarser mesh. The other methods are such single points on r²SCAN's deciding structures, on 22 k-points, scaled to their own volume of RhAl: PBEsol (360 eV, lengths × 0.9977) and RPBE (360 eV, lengths × 1.0142). Lengths, charges and moments are r²SCAN's. A route is a chain of hops that carries Mo on without end, at least partly along the named direction, and its migration barrier is its highest point over that defect's lowest form. A guest and its vacancy or extra atom travel together, within about half the cell's width, so routes on which they part are left out. Of the host's atoms only Al was sent from site to site, so forms and routes with antisites weren't sought, though any that turned up count. They could raise or lower the barrier. Each migration barrier counts from the lowest state in its own cell, so where the boundary binds the mover it can have a higher one than the crystal and still carry more.", "known_errors": "In random cases without a gap, a second search, twice as hard and on another potential, changed the easiest direction's value by 0.03 eV on average (2% of the mean value), and by over 0.1 eV in 4 of 32, and the other direction's by 0.02 eV on average (1% of the mean value), and by over 0.1 eV in 3 of 32. In tests, mostly of metals' grain boundaries, a new search in a cell of about twice the area changed the easiest direction's value by 0.15 eV on average (8% of the mean value), and by over 0.1 eV in 7 of 12, and the other direction's by 0.13 eV on average (6% of the mean value), and by over 0.1 eV in 3 of 11. One ordered boundary or interface at 0 K isn't a real one, which is more disordered and has many routes. ", "lab_check": "Too few measurements could be compared to pass or fail our migration barriers in conducting compounds. The mean error of r²SCAN was 1.56 eV for 3 loosely measured activation energies of guests in films of TiN (205% of their size, with all of ours too high). Such measurements disagree widely, and a film may have open gaps between its grains.", "clean_boundary": {"method": "r²SCAN", "crystal": "CsCl type", "sigma": 3, "disorientation_deg": 60.0, "energy_J_m2": 0.646, "excess_volume_A": 0.18, "work_of_separation_J_m2": 3.93, "roomiest_hole_radius_A": 1.9, "roomiest_hole_radius_in_the_bulk_A": 1.67, "repeat_in_coincidence_cells": 1, "found_by": "A search of 1,212 trials on interatomic potentials, ranked by the learned PET-MAD, varied the grains' slide, the boundary's number of atoms and its repeat, at the crystal's composition. r²SCAN relaxed the lowest candidates, and this is the lowest of those that ended soundly, or the simplest that ties with it."}, "doubts": ["Some of these results are doubtful; see the notes after them."], "in_the_perfect_crystal": [{"defect": "Mo in place of Al, with one Al vacancy", "searched": {"PET-MAD": {"starts": 20, "forms": 4, "paths": 4}, "r²SCAN": {"forms": 4, "paths": 1}}, "forms": [{"form": "A", "Mo": {"neighbours_A": {"Rh": [2.57, 2.6, 2.6, 2.6, 2.61, 2.62, 2.62, 2.63], "Al": [2.97, 2.98, 2.98, 3.01, 3.02, 3.02]}, "next_atom_beyond_those_A": 4.19, "Voronoi_volume_A3": 13.6, "from_the_nearest_Al_site_A": 0.04, "Bader_charge_e": 0.79, "moment_muB": 1.29}, "emptiest_Al_site_before_it_was_emptied": {"neighbours_A": {"Rh": [2.58, 2.58, 2.58, 2.58, 2.58, 2.58, 2.58, 2.58], "Al": [2.98, 2.98, 2.98, 2.98, 2.98, 2.98]}, "next_atom_beyond_those_A": 4.21, "Voronoi_volume_A3": 13.2}, "nearest_atom_to_that_site_now_A": 2.55, "Mo_to_that_A": 5.11, "over_the_lowest_form_eV": {"r²SCAN": 0.0}}, {"form": "B", "Mo": {"neighbours_A": {"Rh": [2.55, 2.55, 2.55, 2.55, 2.64, 2.64, 2.64, 2.64], "Al": [2.98, 2.98, 2.99, 2.99, 3.07]}, "next_atom_beyond_those_A": 4.13, "Voronoi_volume_A3": 13.8, "from_the_nearest_Al_site_A": 0.08, "Bader_charge_e": 0.87, "moment_muB": 0.75}, "emptiest_Al_site_before_it_was_emptied": {"neighbours_A": {"Rh": [2.58, 2.58, 2.58, 2.58, 2.58, 2.58, 2.58, 2.58], "Al": [2.98, 2.98, 2.98, 2.98, 2.98, 2.98]}, "next_atom_beyond_those_A": 4.21, "Voronoi_volume_A3": 13.2}, "nearest_atom_to_that_site_now_A": 2.57, "Mo_to_that_A": 2.9, "over_the_lowest_form_eV": {"r²SCAN": 0.05}}, {"form": "C", "Mo": {"neighbours_A": {"Rh": [2.57, 2.57, 2.61, 2.61, 2.61, 2.61, 2.63, 2.63], "Al": [2.97, 2.97, 2.99, 2.99, 3.02, 3.02]}, "next_atom_beyond_those_A": 4.2, "Voronoi_volume_A3": 13.5, "from_the_nearest_Al_site_A": 0.04, "Bader_charge_e": 0.8, "moment_muB": 1.23}, "emptiest_Al_site_before_it_was_emptied": {"neighbours_A": {"Rh": [2.58, 2.58, 2.58, 2.58, 2.58, 2.58, 2.58, 2.58], "Al": [2.98, 2.98, 2.98, 2.98, 2.98, 2.98]}, "next_atom_beyond_those_A": 4.21, "Voronoi_volume_A3": 13.2}, "nearest_atom_to_that_site_now_A": 2.59, "Mo_to_that_A": 4.17, "over_the_lowest_form_eV": {"r²SCAN": 0.06}}], "main_hops": [{"hop": 1, "between_forms": ["B", "B"], "atoms_that_move_A": [["Mo", 2.82]], "Mo_at_the_top": {"neighbours_A": {"Rh": [2.38, 2.38, 2.38, 2.39]}, "next_atom_beyond_those_A": 3.3, "Voronoi_volume_A3": 17.8, "Bader_charge_e": 0.93, "moment_muB": 1.32}, "top_over_its_two_ends_eV": {"r²SCAN": [3.09, 3.09]}, "top_over_the_lowest_form_eV": {"r²SCAN": 3.14}}], "lowest_route_in_any_direction": {"hops_in_a_repeat": 5, "repeat_A": 2.98, "highest_hop": 1, "migration_barrier_eV": {"r²SCAN": 3.14, "PBEsol": 3.15, "RPBE": 2.84}}}], "at_the_boundary": [{"defect": "Mo in place of Al, with one Al vacancy", "searched": {"PET-MAD": {"starts": 76, "forms": 54, "paths": 130}, "r²SCAN": {"forms": 27, "paths": 13, "further_tops_looked_at": 2}}, "forms": [{"form": "A", "Mo": {"height_A": 0.05, "neighbours_A": {"Rh": [2.52, 2.57, 2.61, 2.64, 2.64, 2.66, 2.66, 2.66], "Al": [2.94, 3.0, 3.04, 3.08, 3.13]}, "next_atom_beyond_those_A": 4.1, "Voronoi_volume_A3": 14.2, "from_the_nearest_Al_site_A": 0.08, "Bader_charge_e": 0.93}, "emptiest_Al_site_before_it_was_emptied": {"height_A": 1.34, "neighbours_A": {"Rh": [2.56, 2.56, 2.56, 2.57, 2.6, 2.64, 2.64], "Al": [2.68, 2.93, 2.93, 2.96, 3.03, 3.03]}, "next_atom_beyond_those_A": 3.73, "Voronoi_volume_A3": 13.7}, "nearest_atom_to_that_site_now_A": 2.38, "Mo_to_that_A": 2.97, "over_the_lowest_form_eV": {"r²SCAN": 0.0}}, {"form": "B", "Mo": {"height_A": 0.9, "neighbours_A": {"Rh": [2.54, 2.54, 2.62, 2.64, 2.78, 2.78, 2.88], "Al": [2.9, 2.9, 3.12, 3.13]}, "next_atom_beyond_those_A": 3.29, "Voronoi_volume_A3": 16.5, "from_the_nearest_Al_site_A": 0.44, "Bader_charge_e": 0.86, "moment_muB": 0.84}, "emptiest_Al_site_before_it_was_emptied": {"height_A": 1.34, "neighbours_A": {"Rh": [2.56, 2.56, 2.56, 2.57, 2.6, 2.64, 2.64], "Al": [2.68, 2.93, 2.93, 2.96, 3.03, 3.03]}, "next_atom_beyond_those_A": 3.73, "Voronoi_volume_A3": 13.7}, "nearest_atom_to_that_site_now_A": 2.24, "Mo_to_that_A": 2.24, "over_the_lowest_form_eV": {"r²SCAN": 0.01}}, {"form": "C", "Mo": {"height_A": 0.0, "neighbours_A": {"Rh": [2.51, 2.51, 2.65, 2.66], "Al": [2.7, 2.7]}, "next_atom_beyond_those_A": 3.08, "Voronoi_volume_A3": 17.3, "from_the_nearest_Al_site_A": 1.36, "Bader_charge_e": 0.7, "moment_muB": 0.76}, "emptiest_Al_site_before_it_was_emptied": {"height_A": 1.34, "neighbours_A": {"Rh": [2.56, 2.56, 2.56, 2.57, 2.6, 2.64, 2.64], "Al": [2.68, 2.93, 2.93, 2.96, 3.03, 3.03]}, "next_atom_beyond_those_A": 3.73, "Voronoi_volume_A3": 13.7}, "nearest_atom_to_that_site_now_A": 1.37, "Mo_to_that_A": 1.37, "over_the_lowest_form_eV": {"r²SCAN": 0.04}}, {"form": "D", "Mo": {"height_A": 2.38, "neighbours_A": {"Rh": [2.46, 2.53, 2.55, 2.58, 2.6, 2.65, 2.71, 2.72], "Al": [2.96, 3.01, 3.02, 3.05, 3.13]}, "next_atom_beyond_those_A": 4.11, "Voronoi_volume_A3": 13.9, "from_the_nearest_Al_site_A": 0.13, "Bader_charge_e": 0.96}, "emptiest_Al_site_before_it_was_emptied": {"height_A": 1.34, "neighbours_A": {"Rh": [2.56, 2.56, 2.56, 2.57, 2.6, 2.64, 2.64], "Al": [2.68, 2.93, 2.93, 2.96, 3.03, 3.03]}, "next_atom_beyond_those_A": 3.73, "Voronoi_volume_A3": 13.7}, "nearest_atom_to_that_site_now_A": 2.39, "Mo_to_that_A": 2.81, "over_the_lowest_form_eV": {"r²SCAN": 0.25}}, {"form": "E", "Mo": {"height_A": 1.27, "neighbours_A": {"Rh": [2.55, 2.58, 2.59, 2.6, 2.6, 2.67, 2.69], "Al": [2.64, 2.98, 3.0, 3.04, 3.08]}, "next_atom_beyond_those_A": 3.67, "Voronoi_volume_A3": 14.3, "from_the_nearest_Al_site_A": 0.1, "Bader_charge_e": 0.66}, "emptiest_Al_site_before_it_was_emptied": {"height_A": 2.48, "neighbours_A": {"Rh": [2.53, 2.53, 2.57, 2.59, 2.62, 2.62, 2.62, 2.62], "Al": [2.93, 2.93, 2.99, 2.99, 3.01, 3.03]}, "next_atom_beyond_those_A": 4.21, "Voronoi_volume_A3": 13.3}, "nearest_atom_to_that_site_now_A": 2.49, "Mo_to_that_A": 2.92, "over_the_lowest_form_eV": {"r²SCAN": 0.46}}, {"form": "F", "Mo": {"height_A": 1.17, "neighbours_A": {"Rh": [2.51, 2.58, 2.6, 2.67, 2.68, 2.69, 2.72], "Al": [2.59, 2.97, 3.01, 3.05, 3.12]}, "next_atom_beyond_those_A": 3.49, "Voronoi_volume_A3": 14.8, "from_the_nearest_Al_site_A": 0.23, "Bader_charge_e": 0.61, "moment_muB": 0.29}, "emptiest_Al_site_before_it_was_emptied": {"height_A": 0.0, "neighbours_A": {"Rh": [2.57, 2.59, 2.65, 2.65, 2.66, 2.66, 2.66, 2.66], "Al": [3.03, 3.03, 3.03, 3.03, 3.03, 3.03]}, "next_atom_beyond_those_A": 4.21, "Voronoi_volume_A3": 14.2}, "nearest_atom_to_that_site_now_A": 2.6, "Mo_to_that_A": 2.83, "over_the_lowest_form_eV": {"r²SCAN": 0.74}}], "main_hops": [{"hop": 1, "between_forms": ["A", "F"], "atoms_that_move_A": [["Mo", 2.76]], "Mo_at_the_top": {"height_A": 0.53, "neighbours_A": {"Rh": [2.39, 2.45, 2.46, 2.67], "Al": [2.52]}, "next_atom_beyond_those_A": 3.19, "Voronoi_volume_A3": 18.0, "Bader_charge_e": 0.57, "moment_muB": 1.11}, "top_over_its_two_ends_eV": {"r²SCAN": [2.39, 1.65]}, "top_over_the_lowest_form_eV": {"r²SCAN": 2.39}}, {"hop": 2, "between_forms": ["one that isn't listed", "one that isn't listed"], "atoms_that_move_A": [["Al", 2.94]], "Al_at_the_top": {"height_A": 3.05, "neighbours_A": {"Rh": [2.3, 2.31, 2.34, 2.35]}, "next_atom_beyond_those_A": 3.03, "Voronoi_volume_A3": 17.2, "Bader_charge_e": 2.05}, "top_over_the_lowest_form_eV": {"r²SCAN": 2.68}}, {"hop": 3, "between_forms": ["D", "E"], "atoms_that_move_A": [["Mo", 2.8]], "Mo_at_the_top": {"height_A": 1.48, "neighbours_A": {"Rh": [2.3, 2.35, 2.4, 2.61]}, "next_atom_beyond_those_A": 2.93, "Voronoi_volume_A3": 17.4, "Bader_charge_e": 0.87, "moment_muB": 0.67}, "top_over_its_two_ends_eV": {"r²SCAN": [2.45, 2.25]}, "top_over_the_lowest_form_eV": {"r²SCAN": 2.71}}, {"hop": 4, "between_forms": ["one that isn't listed", "one that isn't listed"], "atoms_that_move_A": [["Rh", 2.27]], "Rh_at_the_top": {"height_A": 2.4, "neighbours_A": {"Mo": [2.32], "Al": [2.53, 2.56, 2.61], "Rh": [2.6, 2.68, 2.89]}, "next_atom_beyond_those_A": 3.13, "Voronoi_volume_A3": 16.3, "Bader_charge_e": -0.98}, "top_over_the_lowest_form_eV": {"r²SCAN": 2.72}}], "lowest_route_along_[1-10]": {"hops_in_a_repeat": 6, "repeat_A": {"[1-10]": 4.21, "[11-1]": 0.0}, "highest_hop": 1, "migration_barrier_eV": {"r²SCAN": 2.39, "PBEsol": 2.53, "RPBE": 2.24}}, "lowest_route_along_[11-1]": {"hops_in_a_repeat": 12, "repeat_A": {"[1-10]": 0.0, "[11-1]": 5.16}, "highest_hop": 4, "migration_barrier_eV": {"r²SCAN": 2.72, "PBEsol": 2.81, "RPBE": 2.48}}}], "result": {"in the perfect crystal": {"migration_barrier_eV": {"r²SCAN": 3.14, "PBEsol": 3.15, "RPBE": 2.84}}, "along [1-10]": {"migration_barrier_eV": {"r²SCAN": 2.39, "PBEsol": 2.53, "RPBE": 2.24}}, "along [11-1]": {"migration_barrier_eV": {"r²SCAN": 2.72, "PBEsol": 2.81, "RPBE": 2.48}}, "segregation_energy_eV_negative_if_bound": {"r²SCAN": -0.54, "PBEsol": -0.66, "RPBE": -0.51}, "easiest_top_over_the_lowest_state_in_the_perfect_crystal_eV": {"r²SCAN": 1.85, "PBEsol": 1.87, "RPBE": 1.73}, "easiest_direction_less_the_perfect_crystal_eV": {"r²SCAN": -0.76, "PBEsol": -0.61, "RPBE": -0.6}, "agreement": "The methods agree on the sign. In r²SCAN, PBEsol and RPBE the migration barrier is lower along the boundary. They span 0.16 eV, or 21% of the largest.", "with_the_segregation_energy_counted": {"about": "That difference plus the segregation energy is the change in the activation energy of the flux that this defect carries, while it's dilute and in equilibrium with the perfect crystal. A strongly bound one soon fills its sites, and then gains less. Another defect may carry more.", "easiest_direction_less_the_perfect_crystal_eV": {"r²SCAN": -1.29, "PBEsol": -1.27, "RPBE": -1.11}, "agreement": "The methods agree on the sign. In r²SCAN, PBEsol and RPBE that flux has a lower activation energy along the boundary. They span 0.18 eV, or 14% of the largest."}, "log10_rates": {"about": "The common logarithm of (kT/h) exp(−E/kT), per second, with that migration barrier as E. The prefactor is assumed, and entropies and correlation are left out, so it may be off by a few powers of ten. It's for a defect that is already there.", "at_100_C": {"easiest direction": {"r²SCAN": -19.4, "PBEsol": -21.3, "RPBE": -17.4, "spread": 3.9}, "perfect crystal": {"r²SCAN": -29.5, "PBEsol": -29.7, "RPBE": -25.5, "spread": 4.2}}, "at_400_C": {"easiest direction": {"r²SCAN": -4.7, "PBEsol": -5.8, "RPBE": -3.6, "spread": 2.2}, "perfect crystal": {"r²SCAN": -10.4, "PBEsol": -10.4, "RPBE": -8.1, "spread": 2.3}}}}, "structures": {"of": "Mo in place of Al, with one Al vacancy, at the boundary, relaxed in r²SCAN", "cell_A": [[8.4246, 5.159, 0.0], [-8.4246, 5.159, 0.0], [0.0, 0.0, 29.5467]], "boundary_at_z_A": 14.77, "symbols": "Rh Rh Rh Rh Rh Rh Rh Rh Rh Rh Rh Rh Al Al Al Al Al Al Al Al Al Al Al Al Rh Rh Rh Rh Rh Rh Rh Rh Rh Rh Rh Rh Rh Rh Rh Rh Rh Rh Rh Rh Rh Rh Rh Rh Rh Rh Rh Rh Rh Rh Rh Rh Rh Rh Rh Rh Rh Rh Rh Rh Rh Rh Rh Rh Rh Rh Rh Rh Rh Rh Rh Rh Rh Rh Rh Rh Rh Rh Rh Rh Rh Rh Rh Rh Rh Rh Rh Rh Rh Rh Rh Rh Rh Rh Rh Rh Rh Rh Rh Rh Rh Rh Rh Rh Al Al Al Al Al Al Al Al Al Al Al Al Al Al Al Al Al Al Al Al Al Al Al Al Al Al Al Al Al Al Al Al Al Al Al Al Al Al Al Al Al Al Al Al Al Al Al Al Al Al Al Al Al Al Al Al Al Al Al Al Al Al Al Al Al Al Al Al Al Al Al Al Al Al Al Al Al Al Al Al Al Al Mo", "lowest_form_A": [[-2.11, 7.79, 0.0], [-4.21, 9.49, 1.37], [-4.21, 9.49, 28.17], [2.11, 2.63, 0.0], [0.0, 4.33, 1.37], [0.0, 4.33, 28.17], [2.11, 7.79, 0.0], [0.0, 9.49, 1.37], [0.0, 9.49, 28.17], [6.32, 7.79, 0.0], [4.21, 9.49, 1.37], [4.21, 9.49, 28.17], [-2.11, 5.2, 0.0], [-4.21, 6.93, 1.34], [-4.21, 6.93, 28.21], [2.11, 0.04, 0.0], [0.0, 1.77, 1.34], [0.0, 1.77, 28.21], [2.11, 5.2, 0.0], [0.0, 6.93, 1.34], [0.0, 6.93, 28.21], [6.32, 5.2, 0.0], [4.21, 6.93, 1.34], [4.21, 6.93, 28.21], [-2.1, 6.06, 2.51], [-4.21, 7.75, 3.78], [-2.1, 9.47, 4.96], [-4.21, 6.03, 6.19], [-2.1, 7.74, 7.39], [-4.21, 9.47, 8.6], [-2.08, 6.01, 9.82], [-4.19, 7.74, 11.01], [-2.11, 9.44, 12.27], [-4.2, 6.02, 13.42], [-2.02, 7.69, 14.79], [-4.2, 5.98, 16.13], [-2.12, 9.41, 17.27], [-4.2, 7.73, 18.51], [-2.1, 6.0, 19.72], [-4.21, 9.45, 20.94], [-2.1, 7.73, 22.15], [-4.21, 6.02, 23.36], [-2.1, 9.47, 24.59], [-4.21, 7.75, 25.77], [-2.11, 6.05, 27.03], [2.11, 0.9, 2.51], [0.0, 2.59, 3.78], [2.11, 4.32, 4.96], [0.0, 0.87, 6.18], [2.11, 2.59, 7.4], [0.01, 4.3, 8.61], [2.11, 0.86, 9.83], [0.01, 2.57, 11.01], [2.12, 4.3, 12.27], [-0.03, 0.84, 13.41], [1.98, 2.51, 14.8], [-0.06, 0.81, 16.13], [2.13, 4.27, 17.26], [0.01, 2.56, 18.54], [2.11, 0.85, 19.71], [0.01, 4.29, 20.94], [2.11, 2.58, 22.15], [0.0, 0.86, 23.36], [2.11, 4.31, 24.59], [0.0, 2.59, 25.77], [2.11, 0.89, 27.03], [2.11, 6.06, 2.51], [0.0, 7.75, 3.78], [2.11, 9.48, 4.96], [0.0, 6.02, 6.18], [2.11, 7.75, 7.39], [0.0, 9.46, 8.6], [2.12, 6.02, 9.82], [0.0, 7.74, 11.0], [2.11, 9.46, 12.26], [0.0, 6.01, 13.4], [2.12, 7.7, 14.77], [0.01, 5.98, 16.14], [2.11, 9.43, 17.28], [-0.0, 7.72, 18.54], [2.11, 6.0, 19.72], [0.0, 9.45, 20.94], [2.11, 7.73, 22.15], [0.0, 6.02, 23.36], [2.11, 9.47, 24.59], [0.0, 7.75, 25.77], [2.11, 6.05, 27.03], [6.32, 6.06, 2.51], [4.22, 7.76, 3.78], [6.32, 9.48, 4.96], [4.22, 6.03, 6.18], [6.32, 7.75, 7.39], [4.22, 9.47, 8.61], [6.32, 6.02, 9.81], [4.21, 7.74, 11.01], [6.34, 9.45, 12.26], [4.27, 6.02, 13.42], [6.32, 7.7, 14.78], [4.26, 5.95, 16.12], [6.32, 9.42, 17.29], [4.21, 7.72, 18.53], [6.32, 6.0, 19.73], [4.21, 9.45, 20.94], [6.32, 7.74, 22.16], [4.21, 6.02, 23.36], [6.32, 9.47, 24.59], [4.21, 7.75, 25.77], [6.32, 6.05, 27.03], [-2.1, 8.62, 2.48], [-4.21, 5.18, 3.73], [-2.1, 6.89, 4.95], [-4.21, 8.61, 6.18], [-2.1, 5.17, 7.4], [-4.2, 6.89, 8.64], [-2.11, 8.59, 9.82], [-4.21, 10.29, 11.08], [-2.13, 6.89, 12.3], [-4.25, 8.52, 15.81], [-2.11, 6.85, 17.25], [-4.21, 10.29, 18.49], [-2.11, 8.58, 19.72], [-4.21, 6.87, 20.92], [-2.1, 5.16, 22.15], [-4.21, 8.6, 23.37], [-2.1, 6.88, 24.6], [-4.21, 5.17, 25.82], [-2.11, 8.62, 27.06], [2.11, 3.46, 2.48], [0.0, 0.02, 3.73], [2.11, 1.73, 4.95], [0.01, 3.45, 6.18], [2.11, 0.01, 7.4], [0.01, 1.72, 8.61], [2.13, 3.44, 9.85], [0.04, 5.15, 11.06], [2.17, 1.76, 12.32], [0.02, 3.43, 13.43], [2.12, 5.11, 14.74], [-0.0, 3.4, 16.12], [2.12, 1.7, 17.24], [0.02, 5.13, 18.49], [2.12, 3.43, 19.7], [0.0, 1.71, 20.94], [2.11, -0.0, 22.15], [0.0, 3.44, 23.36], [2.11, 1.72, 24.6], [0.0, 0.02, 25.82], [2.11, 3.46, 27.06], [2.11, 8.62, 2.48], [0.0, 5.18, 3.73], [2.11, 6.89, 4.95], [0.0, 8.61, 6.18], [2.11, 5.17, 7.39], [0.01, 6.88, 8.6], [2.11, 8.61, 9.83], [-0.01, 10.31, 11.05], [2.11, 6.88, 12.29], [0.03, 8.56, 13.42], [2.12, 10.29, 14.77], [0.03, 8.54, 16.11], [2.11, 6.86, 17.25], [-0.01, 10.29, 18.5], [2.11, 8.59, 19.71], [0.0, 6.86, 20.94], [2.11, 5.16, 22.15], [0.0, 8.6, 23.37], [2.11, 6.88, 24.6], [0.0, 5.17, 25.82], [2.11, 8.62, 27.06], [6.32, 8.62, 2.48], [4.22, 5.18, 3.73], [6.32, 6.89, 4.95], [4.22, 8.62, 6.18], [6.32, 5.17, 7.39], [4.22, 6.88, 8.6], [6.33, 8.6, 9.83], [4.22, 10.33, 11.06], [6.32, 6.89, 12.26], [4.22, 8.59, 13.42], [6.32, 10.27, 14.77], [4.21, 8.54, 16.11], [6.31, 6.86, 17.28], [4.22, 10.3, 18.5], [6.32, 8.59, 19.71], [4.21, 6.87, 20.94], [6.32, 5.16, 22.16], [4.21, 8.6, 23.37], [6.32, 6.88, 24.6], [4.21, 5.17, 25.82], [6.32, 8.62, 27.06], [-2.11, 10.21, 14.72]], "top_of_the_easiest_route_A": [[-2.11, 7.79, 0.0], [-4.21, 9.49, 1.37], [-4.21, 9.49, 28.17], [2.11, 2.63, 0.0], [0.0, 4.33, 1.37], [0.0, 4.33, 28.17], [2.11, 7.79, 0.0], [0.0, 9.49, 1.37], [0.0, 9.49, 28.17], [6.32, 7.79, 0.0], [4.21, 9.49, 1.37], [4.21, 9.49, 28.17], [-2.11, 5.2, 0.0], [-4.21, 6.93, 1.34], [-4.21, 6.93, 28.21], [2.11, 0.04, 0.0], [0.0, 1.77, 1.34], [0.0, 1.77, 28.21], [2.11, 5.2, 0.0], [0.0, 6.93, 1.34], [0.0, 6.93, 28.21], [6.32, 5.2, 0.0], [4.21, 6.93, 1.34], [4.21, 6.93, 28.21], [-2.1, 6.07, 2.51], [-4.21, 7.78, 3.77], [-2.1, 9.51, 4.95], [-4.2, 6.08, 6.18], [-2.1, 7.8, 7.37], [-4.21, 9.54, 8.58], [-2.08, 6.08, 9.82], [-4.19, 7.82, 11.02], [-2.04, 9.6, 12.04], [-4.18, 6.12, 13.43], [-2.01, 7.44, 14.98], [-4.2, 5.84, 16.16], [-2.13, 9.32, 17.27], [-4.22, 7.61, 18.58], [-2.11, 5.92, 19.76], [-4.21, 9.38, 20.95], [-2.11, 7.68, 22.16], [-4.22, 5.97, 23.38], [-2.11, 9.43, 24.59], [-4.21, 7.72, 25.77], [-2.11, 6.04, 27.04], [2.11, 0.91, 2.51], [0.0, 2.62, 3.77], [2.11, 4.35, 4.95], [0.01, 0.91, 6.17], [2.12, 2.64, 7.38], [0.02, 4.37, 8.6], [2.13, 0.93, 9.82], [0.02, 2.66, 10.99], [2.14, 4.36, 12.28], [-0.0, 0.88, 13.37], [2.07, 2.51, 14.8], [-0.02, 0.72, 16.1], [2.12, 4.18, 17.33], [-0.01, 2.47, 18.55], [2.1, 0.77, 19.73], [-0.0, 4.22, 20.96], [2.1, 2.52, 22.16], [-0.0, 0.81, 23.37], [2.1, 4.27, 24.59], [-0.0, 2.56, 25.77], [2.1, 0.88, 27.04], [2.11, 6.07, 2.51], [0.0, 7.78, 3.77], [2.11, 9.51, 4.95], [0.01, 6.07, 6.17], [2.12, 7.8, 7.38], [0.02, 9.52, 8.58], [2.12, 6.09, 9.8], [0.01, 7.81, 10.99], [2.11, 9.5, 12.27], [-0.02, 6.07, 13.42], [2.08, 7.7, 14.78], [0.04, 5.86, 16.17], [2.1, 9.34, 17.3], [0.01, 7.64, 18.56], [2.11, 5.93, 19.74], [-0.01, 9.39, 20.95], [2.1, 7.68, 22.16], [-0.0, 5.97, 23.38], [2.1, 9.43, 24.59], [-0.0, 7.72, 25.77], [2.11, 6.04, 27.04], [6.32, 6.07, 2.51], [4.22, 7.78, 3.77], [6.32, 9.51, 4.95], [4.22, 6.07, 6.16], [6.33, 7.81, 7.36], [4.23, 9.54, 8.59], [6.34, 6.12, 9.75], [4.22, 7.83, 10.98], [6.34, 9.51, 12.25], [4.14, 6.23, 13.34], [6.34, 7.62, 14.76], [4.25, 5.86, 16.11], [6.33, 9.32, 17.31], [4.21, 7.64, 18.55], [6.31, 5.93, 19.73], [4.21, 9.38, 20.96], [6.32, 7.68, 22.16], [4.21, 5.97, 23.37], [6.32, 9.43, 24.6], [4.21, 7.72, 25.77], [6.32, 6.04, 27.04], [-2.1, 8.64, 2.48], [-4.21, 5.2, 3.73], [-2.1, 6.92, 4.94], [-4.2, 8.66, 6.17], [-2.09, 5.22, 7.39], [-4.19, 6.95, 8.64], [-2.11, 8.65, 9.77], [-4.22, 10.38, 11.04], [-2.12, 7.01, 12.33], [-4.31, 8.34, 16.18], [-2.09, 6.73, 17.35], [-4.21, 10.21, 18.5], [-2.11, 8.52, 19.7], [-4.22, 6.8, 20.96], [-2.11, 5.1, 22.17], [-4.21, 8.56, 23.37], [-2.11, 6.85, 24.6], [-4.21, 5.15, 25.82], [-2.11, 8.6, 27.07], [2.11, 3.48, 2.48], [0.01, 0.04, 3.72], [2.11, 1.77, 4.94], [0.01, 3.5, 6.17], [2.12, 0.06, 7.39], [0.02, 1.79, 8.59], [2.13, 3.51, 9.85], [0.04, 5.22, 11.07], [2.14, 1.8, 12.33], [0.03, 3.45, 13.44], [2.14, 5.08, 14.76], [0.01, 3.29, 16.12], [2.07, 1.59, 17.24], [0.01, 5.04, 18.52], [2.1, 3.35, 19.73], [-0.0, 1.64, 20.95], [2.1, -0.06, 22.16], [-0.0, 3.4, 23.38], [2.1, 1.69, 24.6], [-0.0, -0.01, 25.82], [2.11, 3.44, 27.07], [2.11, 8.64, 2.48], [0.0, 5.2, 3.72], [2.11, 6.92, 4.94], [0.01, 8.65, 6.17], [2.11, 5.22, 7.38], [0.01, 6.94, 8.6], [2.12, 8.67, 9.82], [0.06, 10.41, 11.01], [2.05, 6.95, 12.26], [-0.07, 8.66, 13.47], [2.1, 10.27, 14.77], [0.01, 8.46, 16.14], [2.13, 6.76, 17.24], [-0.02, 10.21, 18.47], [2.11, 8.52, 19.72], [0.0, 6.8, 20.96], [2.11, 5.1, 22.16], [-0.0, 8.56, 23.37], [2.1, 6.85, 24.6], [0.0, 5.15, 25.82], [2.1, 8.6, 27.07], [6.32, 8.64, 2.48], [4.22, 5.2, 3.72], [6.32, 6.93, 4.94], [4.22, 8.66, 6.17], [6.33, 5.23, 7.37], [4.23, 6.95, 8.59], [6.33, 8.67, 9.82], [4.23, 10.41, 11.07], [6.34, 6.96, 12.27], [4.23, 8.73, 13.44], [6.35, 10.13, 14.78], [4.22, 8.4, 16.11], [6.32, 6.74, 17.22], [4.21, 10.2, 18.52], [6.32, 8.5, 19.72], [4.21, 6.8, 20.95], [6.32, 5.1, 22.16], [4.21, 8.56, 23.38], [6.32, 6.85, 24.6], [4.21, 5.15, 25.82], [6.32, 8.6, 27.07], [-3.13, 9.43, 14.24]]}, "notes_on_the_results": {"doubts": ["For Mo in place of Al, with one Al vacancy, at the boundary: in this narrow cell it can travel through its periodic image, by a closed row of displaced atoms or by leaving a part of itself behind, which is no lone defect's route. Such forms, and the hops whose proposed paths do so, were set aside. ", "For Mo in place of Al, with one Al vacancy, at the boundary: its route along [11-1] passes a form with an atom on another element's site, and such routes weren't sought systematically.", "For Mo in place of Al, with one Al vacancy, at the boundary: the final single point at its highest point along [1-10] is magnetic, which lowers it by 0.06 eV in r²SCAN, and it wasn't relaxed in that state.", "For Mo in place of Al, with one Al vacancy, in the perfect crystal: the final single point at its lowest form is magnetic, which lowers it by 0.17 eV in r²SCAN and 0.06 eV in RPBE, and it wasn't relaxed in that state.", "For Mo in place of Al, with one Al vacancy, in the perfect crystal: the final single point at its highest point in any direction is magnetic, which lowers it by 0.18 eV in r²SCAN and 0.07 eV in RPBE, and it wasn't relaxed in that state."]}, "run_times": ["search for forms and paths on the learned potential PET-MAD, 3 runs (191 atoms): 39 to 1,777 s each on 16 vCPUs (AMD EPYC).", "r²SCAN relaxations of forms, paths and saddles in the DFT code, 13 runs (191 atoms): 17 to 110 s each on one H100.", "force constants on the learned potential PET-MAD, from which DFT's optimiser starts, 10 runs (191 atoms): 77 to 455 s each on 8 vCPUs (AMD EPYC, Intel Xeon).", "search for forms and paths on the learned potential PET-MAD, 12 runs (127 to 191 atoms): 2 to 166 s each on 8 vCPUs (AMD EPYC, Intel Xeon).", "r²SCAN single point, with a search for lower electronic states, in the DFT code, 14 runs (127 to 191 atoms): 34 to 83 s each on one H100.", "PBEsol stresses of the perfect crystal, for its lattice, in the DFT code (2 atoms): 10 s on 16 vCPUs (AMD EPYC).", "PBEsol single point, with a search for lower electronic states, in the DFT code, 8 runs (127 to 191 atoms): 20 to 33 s each on one H100.", "RPBE stresses of the perfect crystal, for its lattice, in the DFT code (2 atoms): 8 s on 16 vCPUs (AMD EPYC).", "RPBE single point, with a search for lower electronic states, in the DFT code, 8 runs (127 to 191 atoms): 21 to 43 s each on one H100.", "r²SCAN single point, with a search for lower electronic states, in the DFT code, 2 runs (128 to 192 atoms): 207 to 923 s each on 16 vCPUs (AMD EPYC).", "PBEsol single point, with a search for lower electronic states, in the DFT code, 2 runs (128 to 192 atoms): 87 to 437 s each on 16 vCPUs (AMD EPYC).", "RPBE single point, with a search for lower electronic states, in the DFT code, 2 runs (128 to 192 atoms): 80 to 378 s each on 16 vCPUs (AMD EPYC).", "r²SCAN relaxations of forms, paths and saddles in the DFT code, 4 runs (127 atoms): 193 to 660 s each on 8 vCPUs (AMD EPYC 9755)."]}